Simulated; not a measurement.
{"formula": "ZnCO3", "space_group": "R-3c", "property": "relaxed structure and ground state", "method": {"name": "vdW-DF-cx", "program": "VASP 6.6.1", "in_general": "The crystal is relaxed with density functional theory in VASP, a plane-wave PAW code, using vdW-DF-cx, a nonlocal van der Waals functional, with spin. DFT starts from a learned potential's guess (PET-MAD or PET-OMat) where that lies near the starting structure, and from the starting structure too where the guess goes far. A few collinear magnetic orders are tried wherever a moment survives, and the relaxation keeps the starting symmetry unless such an order lowers it. All this is at 0 K, for perfectly ordered crystals, without zero-point energy, spin–orbit coupling or a Hubbard U. VASP gives the energies, forces and stresses, and our own optimiser moves the atoms and the cell, with the stress corrected for the finite cutoff."}, "values": {"volume_Å3_per_atom": 9.37, "density_g_per_cm3": 4.44, "formation_energy_eV_per_atom": -1.5, "band_gap_eV": 3.7, "least_direct_gap_eV": 4.64, "magnetic_order": "none"}, "structure": {"cell": {"a": 4.669, "c": 14.894}, "sites": [["Zn", "6b", 0, 0, 0], ["C", "6a", 0, 0, 0.25], ["O", "18e", 0.2772, 0, 0.25]], "relaxed_in": "vdW-DF-cx", "starting_structure": "a measured one from the Crystallography Open Database", "before_relaxation": {"space_group": "R-3c", "cell": {"a": 4.653, "c": 15.025}, "sites": [["Zn", "6b", 0, 0, 0], ["C", "6a", 0, 0, 0.25], ["O", "18e", 0.2764, 0, 0.25]]}}, "measured": ["Measured at an unlisted temperature: a = 4.653 Å and c = 15.025 Å (American Mineralogist 46, 1283, 1961; COD 9000099). The relaxed volume is 0.2% smaller. In the measured cell, the relaxed fractional coordinates put every atom within 0.01 Å of its measured place."], "notes_on_the_results": {"notes": ["Relaxed ZnCO₃: space group R-3c, 10 atoms in the primitive cell, 9.37 Å³ per atom, 4.44 g/cm³", "Neighbours: Zn has 6 O at 2.11 Å [ZnO₆ octahedron]. C has 3 O at 1.29 Å. O has 1 C at 1.29 Å and 2 Zn at 2.11 Å. The shortest Zn–Zn distance is 3.66 Å.", "Formation energy: −1.500 eV per atom, from hcp Zn (space group P6_3/mmc), graphite (space group P6_3/mmc) and O₂ molecules.", "Magnetism: no moments survive from a start with parallel spins.", "Band gap (vdW-DF-cx): 3.70 eV, indirect, from the zone-boundary point k = (0, 0.5, 1) to a point near k = (0, 0, 1). The least direct gap is 4.64 eV, at a point near k = (0, 0, 0.64). Here k is in the reciprocal axes of the conventional cell."]}, "run_times": {"this_calculation": ["VASP, vdW-DF-cx single point, 2 runs (10 atoms): 23 s (4×4×4 k-mesh, spin-polarised, light settings) and 42 s (245 k-points) on 16 vCPUs (AMD EPYC).", "The learned potential PET-OMat, finite-difference Hessian to precondition DFT's relaxation (10 atoms): 15 s on 4 vCPUs (AMD EPYC).", "VASP, vdW-DF-cx relaxation (10 atoms, 4×4×4 k-mesh, 3 steps): 54 s on 16 vCPUs (AMD EPYC).", "VASP, vdW-DF-cx single point with band energies (10 atoms, 100 k-points, bands at 139 k-points): 2.2 min on 16 vCPUs (AMD EPYC).", "Together these used 69 vCPU-minutes."]}}